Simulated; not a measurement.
{"formula": "TlSrNpBr6", "space_group": "P-31c", "property": "Bader charges", "method": {"name": "r²SCAN+U (U = 1 eV on Np), with Bader's analysis of the density", "program": "our DFT code", "known_error": "In our tests on over 100 crystals, our DFT code's and VASP's mean charges of an element differed by 0.01 e in the median, and by about 0.3 e at most, in perchlorates, where our DFT code's match a calculation with all the electrons."}, "notes": ["A Bader charge is not an oxidation state: in a salt it's usually smaller, and in an alloy it also counts how the atoms share the space.", "Our own script averages the atoms' charges, and gives any maximum of the density on a bond between two like atoms of a non-metal or metalloid to those atoms.", "The values leave out spin–orbit coupling.", "The remaining notes are on the crystal's structure and ground state.", "The ground state's moments on neptunium are the spins alone, without the orbital moments that spin–orbit coupling brings. The real moments on neptunium, and their order, may be quite different, or they may vanish.", "With spin–orbit coupling a gap in r²SCAN+U is usually too narrow, so it needn't be nearer the real one than the gap without.", "r²SCAN+U can choose the wrong magnetic order, or give one to a crystal that really has none."], "caution": "The crystal's structure or ground state is in some doubt; see the notes after the results.", "values": {"mean_charges_e": {"Tl": 0.75, "Sr": 1.6, "Np": 2.01, "Br": -0.73}, "mean_basin_volumes_Å3": {"Tl": 35.0, "Sr": 19.8, "Np": 22.5, "Br": 44.9}}, "structure": {"cell": {"a": 7.811, "c": 13.683}, "sites": [["Tl", "2b", 0, 0, 0], ["Sr", "2c", "1/3", "2/3", 0.25], ["Np", "2d", "2/3", "1/3", 0.25], ["Br", "12i", 0.0129, 0.3682, 0.6309]], "relaxed_in": "r²SCAN+U (U = 1 eV on Np)", "starting_structure": "a calculated one from the Alexandria database"}, "ground_state": {"method": "r²SCAN+U", "program": "our DFT code", "energy_above_hull_meV_per_atom": 46, "magnetic_order": "ferromagnetic", "kind_of_order_is_decided_in_this_method": false}, "notes_on_the_results": {"notes": ["The basins leave out 4% of the cell, where the density is under 0.001 electrons per bohr³.", "The remaining notes are on the crystal's structure and ground state.", "The magnetic order is undecided, since the lowest states are too close to rank with confidence. The spins lie 7.8 Å or more apart and hardly couple, so they would be paramagnetic at all but the lowest temperatures."]}, "run_times": {"this_property": ["Our DFT code, r²SCAN+U single point with Bader charges (18 atoms, 75 k-points, spin-polarised): 46 s on 16 vCPUs (Intel Xeon)."]}}